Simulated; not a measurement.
{"formula": "TiS", "space_group": "P-6m2", "property": "Bader charges", "method": {"name": "r²SCAN, with Bader's analysis of the density", "program": "our DFT code", "known_error": "In our tests on over 100 crystals, our DFT code's and VASP's mean charges of an element differed by 0.01 e in the median, and by about 0.3 e at most, in perchlorates, where our DFT code's match a calculation with all the electrons."}, "notes": ["A Bader charge is not an oxidation state: in a salt it's usually smaller, and in an alloy it also counts how the atoms share the space.", "Our own script averages the atoms' charges, and gives any maximum of the density on a bond between two like atoms of a non-metal or metalloid to those atoms.", "Electrons between the atoms, as in an electride, count as an atom's unless the density has a maximum there."], "structure": {"cell": {"a": 3.266, "c": 3.212}, "sites": [["Ti", "1a", 0, 0, 0], ["S", "1d", "1/3", "2/3", 0.5]], "relaxed_in": "r²SCAN", "starting_structure": "a calculated one from the Materials Project"}, "values": {"mean_charges_e": {"Ti": 1.36, "S": -1.36}, "mean_basin_volumes_Å3": {"Ti": 10.7, "S": 18.9}}, "ground_state": {"method": "r²SCAN", "program": "our DFT code", "energy_above_hull_meV_per_atom": 0, "magnetic_order": "none"}, "run_times": {"this_property": ["Our DFT code, r²SCAN single point with Bader charges (2 atoms, 8,400 k-points): 8 s on 4 vCPUs (AMD EPYC)."]}}